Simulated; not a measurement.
{"formula": "Cd2PtPuO6", "space_group": "C2/m", "property": "refractive index and optical absorption", "method": {"name": "r²SCAN by independent particles, moved to HSE06's gap, without excitons, local fields, phonons or spin–orbit coupling", "program": "dft", "known_error": "We have no test on magnets, and in our tests on 54 other crystals with direct gaps over 1.2 eV, it missed the refractive index measured below the gap by 3% on average."}, "notes": ["Spin–orbit coupling, which is left out, splits a partly filled f shell, and may change the gap and this spectrum markedly.", "The onsets share the error of HSE06's gap. We have no test on such magnets, and in our tests on four magnetic dioxides of actinides HSE06 missed the measured gap by 0.3 eV on average.", "The remaining notes are on the crystal's structure and ground state.", "A partly filled 5f shell has several states in r²SCAN, and a calculation can end in one that is up to 0.1 eV per atom above the lowest, with another gap and another ranking of the magnetic orders.", "r²SCAN puts the filled 5f levels of plutonium too high and the empty ones too low, so the real gap may be much wider than r²SCAN's, as it was by 1.5 to 2 eV in our tests of three dioxides.", "With spin–orbit coupling a gap in r²SCAN is usually too narrow, so it needn't be nearer the real one than the gap without.", "r²SCAN can choose the wrong magnetic order, or give one to a crystal that really has none."], "caution": "Some of these results are doubtful; see the notes after them.", "values": {"refractive_index_at_long_wavelengths": 2.67, "electronic_permittivity": 7.12, "refractive_index_at_589_nm": 2.4, "refractive_index_at_589_nm_by_polarisation": {"along b": 2.24, "at 27° from a": 2.41, "at 50° from c": 2.83}, "birefringence_at_long_wavelengths": 0.374, "birefringence_at_589_nm": 0.586, "abbe_number": null, "onset_of_direct_absorption_at_1_per_μm_eV": 1.66, "onset_above_band_gap_eV": 0.05, "onset_of_direct_absorption_at_10_per_μm_eV": 1.75, "direct_absorption_at_589_nm_per_μm": 32, "efficiency_of_an_ideal_solar_cell_0.5_μm_thick_by_direct_absorption_percent": 28.7}, "structure": {"cell": {"a": 10.704, "b": 5.639, "c": 4.937, "beta": 113.27}, "sites": [["Cd", "4i", 0.2326, 0, 0.6907], ["Pt", "2a", 0, 0, 0], ["Pu", "2d", 0, 0.5, 0.5], ["O", "4i", 0.3342, 0, 0.1698], ["O", "8j", 0.0955, 0.2342, 0.317]], "relaxed_in": "r²SCAN", "starting_structure": "a calculated one from the Alexandria database"}, "ground_state": {"method": "r²SCAN", "program": "dft", "energy_above_hull_meV_per_atom": 134, "magnetic_order": "antiferromagnetic"}, "notes_on_the_results": {"notes": ["Every transition is moved up by 0.92 eV, which makes the least direct gap 1.64 eV, as in HSE06. The band gap in HSE06 is 1.61 eV, and without phonons nothing is absorbed between the two.", "The transition across r²SCAN's least direct gap is forbidden or nearly so: its Kane energy 2|p|²/m is under 0.01 eV. No transition at that point up to 3.0 eV higher has a mean Kane energy of 1 eV.", "Some polarisation reaches 1 per μm at 1.65 eV, and at 1.79 eV all of them do, a spread of 0.14 eV. The first polarisation lies along b and the last nearly perpendicular to the bc plane, 90° apart.", "Up to 9 eV, the mean ε₂, smoothed by 0.1 eV, has peaks of 7.2 at 2.0 eV, 4.2 at 2.9 eV and 5.9 at 7.5 eV.", "Light of 589 nm lies above the direct gap, so the index there is the real part of a complex one, which we haven't tested and which can change fast with the wavelength. The mean index doesn't rise from 656 nm to 486, where it is 3.28 and 2.51, so it has no Abbe number.", "Sunlight (AM1.5G) offers 25.2 mA/cm² above the band gap of 1.61 eV, of which a film 500 nm thick on a mirror, with no reflection at its front, absorbs 23.8. With only the radiative loss of a perfect absorber with that gap, a film's efficiency would be 28.7%. That is as uncertain as the absorption near the edge.", "The shift exceeds the gap that it corrects, so the strength of the absorption near the edge is uncertain. Where that absorption is strong, the index is uncertain too, even at long wavelengths. In a magnet one shift for all transitions is crude, and those within an ion's own shell, which colour many such crystals, are missing. With Pu, spin–orbit coupling could lower the edge by anything from almost nothing to about 1.2 eV, and no value from this spectrum is corrected for that. If p, d or f levels of Pt and Pu form a band edge, spin–orbit coupling mixes them, which can brighten a weak or forbidden transition, though not one that parity forbids, and can shrink the spread between polarisations. r²SCAN misplaces the f levels of Pu, so the transitions from or to them are unreliable.", "The remaining notes are on the crystal's structure and ground state.", "The ground state's moments on plutonium are the spins alone, without the orbital moments that spin–orbit coupling brings. The real moments on plutonium, and their order, may be quite different, or they may vanish."]}, "run_times": {"this_property": ["HSE06 single point with band energies, 2 runs (20 atoms, 30 k-points, bands at 6 k-points, spin-polarised): 7.0 to 7.1 min each on 16 vCPUs (Intel Xeon).", "PBEsol+U single point, 6 runs (20 atoms, 15 k-points, spin-polarised): 17 to 24 s each on 4 vCPUs, summing to 2.1 min.", "PBEsol+U search for the lowest filling of the orbitals (20 atoms, 15 k-points, spin-polarised, light settings): 80 s on 4 vCPUs (AMD EPYC).", "r²SCAN single point with independent-particle optics, 2 runs (20 atoms, 160 k-points, spin-polarised): 2.5 min (1 k-point for the optics, 60 empty bands) and 22 min (94 empty bands, k·p interpolation between the k-points) on 16 vCPUs (Intel Xeon).", "Together these used 10 vCPU-hours."]}}